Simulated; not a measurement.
{"formula": "LiCa2CuH6", "space_group": "Fm-3m", "property": "orbital make-up of the electronic states", "method": {"name": "r²SCAN, with Löwdin's projections of the states", "program": "our DFT code", "known_error": "In our tests on 61 crystals, our DFT code and VASP agreed within 0.05 eV on a centre and 1 point on a share nine times in ten, but another choice of orbitals often changes a share by 10 to 60% of itself, and typically moves a centre by 0.1 eV, or by 0.3 for an early metal's d and 0.7 for a metal's p."}, "notes": ["Our DFT code projects the states on free atoms' orbitals, made orthogonal by Löwdin's method, and our own script averages over energy, so counts and shares are approximate.", "A shell's centre is the mean energy of the middle 80% of its filled states, over all its element's atoms, and its marks are the means around their 10% and 90% points. Its count includes its share of the bonds, so a formally empty shell has one too.", "Energies are from the valence-band top, and states are counted down to −12 eV. A shell may have gaps between its marks, so its centre is a mean and needn't be a level. Weight in a distant band can pull a mark far out, and the centre too.", "The shares of the highest filled and the lowest empty state are means over any states that are degenerate with them. Those within 0.3 eV can differ, since a flatter band nearby can outweigh that state.", "The rest of the states lies in shells that aren't named, such as most elements' outer s, or in no orbital, as between the atoms. Most metals' empty p shells aren't projected on, so their neighbours' counts and shares take in part of that weight.", "The empty d shell of Ca is projected on for the shares, and not for the counts.", "The d shell of Ca is wide enough to take in part of the neighbours' states, so its weight in the filled states can be too high."], "caution": "The crystal's structure or ground state is in some doubt; see the notes after the results.", "structure": {"cell": {"a": 7.218}, "sites": [["Li", "4a", 0, 0, 0], ["Ca", "8c", 0.25, 0.25, 0.25], ["Cu", "4b", 0.5, 0.5, 0.5], ["H", "24e", 0.2548, 0, 0]], "relaxed_in": "r²SCAN", "starting_structure": "a calculated one from the Open Quantum Materials Database"}, "values": {"filled_shells": {"Cu 3d": {"electrons_per_atom": 9.8, "centre_eV": -3.9, "lower_mark_eV": -5.9, "upper_mark_eV": -1.9}, "H 1s": {"electrons_per_atom": 1.6, "centre_eV": -5.61, "lower_mark_eV": -8.0, "upper_mark_eV": -2.0}}, "shares_within_0.3_eV_of_the_valence_band_top_percent": {"H 1s": 58, "Cu 3d": 30, "Ca 3d": 9, "the rest": 2}, "shares_within_0.3_eV_of_the_conduction_band_bottom_percent": {"Ca 3d": 69, "Cu 3d": 5, "H 1s": 2, "the rest": 24}, "shares_of_the_highest_filled_state_percent": {"H 1s": 68, "Cu 3d": 31, "the rest": 2}, "shares_of_the_lowest_empty_state_percent": {"Ca 3d": 67, "Cu 3d": 7, "the rest": 26}}, "ground_state": {"method": "r²SCAN", "program": "our DFT code", "energy_above_hull_meV_per_atom": 48, "magnetic_order": "none"}, "notes_on_the_results": {"notes": ["The remaining notes are on the crystal's structure and ground state.", "In r²SCAN, a gap as narrow as this crystal's is often half the real one, or less."]}, "run_times": {"this_property": ["Our DFT code, r²SCAN single point with density of states, 2 runs (10 atoms, 7×7×7 k-mesh, 13×13×13 k-mesh for the density of states): 7 to 14 s each on 4 vCPUs (Intel Xeon).", "Of these, the runs added for the analysis of the shells (methods run: r²SCAN) used 56 vCPU-seconds.", "Of these, the runs added for the analysis of the band edges (methods run: r²SCAN) used 28 vCPU-seconds.", "A calculation may also rest on runs that weren't added for it."]}}